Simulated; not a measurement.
{"formula": "Li3Tl3MgCl8", "space_group": "R-3m", "property": "band gap", "method": {"name": "HSE06, without phonons or spin–orbit coupling, but for the values that name the coupling", "program": "dft", "known_error": "In our tests on 150 semiconductors to which it gave 1 to 4 eV, HSE06 missed the measured gap by 0.3 eV on average, and was up to about 1 eV too narrow in ionic ones."}, "notes": ["The change that spin–orbit coupling makes to the gap is from HSE06 made self-consistent with it.", "In our tests on five halides of Tl or Pb, HSE06's gap with the coupling was 0.4 to 1.0 eV narrower than the measured one.", "Coordinates of k are in the reciprocal axes of the conventional cell."], "values": {"band_gap_eV": 2.84, "gap_type": "indirect", "valence_top_at": "zone-boundary point k = (0, 0, 1.5)", "conduction_bottom_at": "Γ", "least_direct_gap_eV": 3.45, "least_direct_gap_at": "zone-boundary point k = (0, 0, 1.5)", "band_gap_with_spin_orbit_eV": 2.7, "least_direct_gap_with_spin_orbit_eV": 3.28}, "structure": {"cell": {"a": 7.496, "c": 22.084}, "sites": [["Li", "9d", 0.5, 0, 0.5], ["Tl", "9e", 0.5, 0, 0], ["Mg", "3b", 0, 0, 0.5], ["Cl", "6c", 0, 0, 0.2293], ["Cl", "18h", 0.1626, 0.8374, 0.5625]], "relaxed_in": "r²SCAN+rVV10", "starting_structure": "a calculated one from the Alexandria database"}, "ground_state": {"method": "r²SCAN+rVV10", "program": "dft", "energy_above_hull_meV_per_atom": 51, "band_gap_eV": 2.34, "band_gap_with_spin_orbit_eV": 2.19, "magnetic_order": "none"}, "run_times": {"this_property": ["HSE06 single point with band energies, 2 runs (15 atoms): 14 s (16 k-points, bands at 1 k-point) and 29 s (25 k-points, bands at 2 k-points) on 16 vCPUs (Intel Xeon).", "HSE06+SOC single point with band energies (15 atoms, 16 k-points, bands at 1 k-point): 95 s on 16 vCPUs (Intel Xeon).", "Together these used 37 vCPU-minutes."]}}